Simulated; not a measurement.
{"molecule": "Y(OAc)3", "what": "The cross section and rate for the ionisation of tris(acetato)yttrium by electrons, with its polarisability, in the gas", "formula": "C6H9O6Y", "ligands": {"OAc": "acetato"}, "about": "Each species is calculated as one molecule in vacuum, in its lowest form found. Molecules are chosen to fill series, and some have never been made.", "series": ["The ions of M(OAc)3, in the gas", "The ions of YX3, in the gas"], "method": {"structure": "The lowest form found of the neutral, a singlet, from starts that the learned potential OrbMol-v2 proposed. It was relaxed in ωB97X-D3(BJ), in PySCF.", "cross_section": "The binary-encounter-Bethe (BEB) model of Kim and Rudd (Phys. Rev. A 50, 3954), a formula with no fitted constant, on the binding and kinetic energies of Hartree–Fock orbitals from PySCF 2.15.1. Those are in def2-TZVP. The level with the largest share (99%) of the orbital that ωB97X-D3(BJ)'s ion lacks is moved to ωB97M-V's vertical ionisation energy, as is any that lies above that, and the others keep Hartree–Fock's energies, which are often too deep. The rates depend strongly on those levels, so they're rougher than the peak. It's the total over all the ions that a collision gives, but leaves out excitation followed by autoionisation. Orbitals of like energies are listed together. Atoms beyond Ne have that basis uncontracted, and SBKJC core potentials, after Huo and Kim (Chem. Phys. Lett. 319, 576). Ionisation from those cores is left out.", "on_G₀W₀'s_levels": "The same sum, on ωB97X-D3(BJ)'s orbitals in that basis, with their binding energies from PySCF's G₀W₀ (density-fitted, by analytic continuation), and with no level moved. Each estimates a band of the photoelectron spectrum, without spin–orbit coupling, though beyond about 20 eV a real band often breaks up into satellites. Levels that DFT puts deeper than 40 eV only keep DFT's energies, and are marked so. A level's make-up is Löwdin's, in the free atoms' orbitals.", "dipole_and_polarisability": "ωB97M-V without its VV10 term, in PySCF, with all electrons in x2c-TZVPPall and diffuse functions. The polarisability is the electronic part alone, from the dipole in small static fields."}, "checks_against_measurements": ["On 1 measured peak cross section of a transition metal's compound, BEB on Hartree–Fock's levels is off by 0.30 Å² (2.0%), but that is too few to judge. BEB on G₀W₀'s levels is off by 9.7%.", "The rates, and the cross sections away from the peak, aren't checked.", "On 23 measured first photoelectron bands of transition metals' compounds (mostly closed shells), G₀W₀ is off by a mean of 0.25 eV (2.6%) and at most 0.7 eV, which passes the limit of 5% that was set beforehand. Their deeper levels aren't checked.", "On 16 measured polarisabilities (of hydrides, halides, three metallocenes and OsO4), ωB97M-V is off by a mean of 0.31 Å³ (3.6%), which passes the limit of 6% that was set beforehand, as do its trends. It had no case like this one, so this counts as unchecked."], "doubts": ["Some of these results are doubtful; see the notes after them."], "vertical_ionisation_energy_eV": {"ωB97M-V": 10.72, "PBE0-D3(BJ)": 9.96, "r²SCAN-D4": 9.33, "B2GP-PLYP-D3(BJ)": 11.04}, "Hartree–Fock_orbitals_[binding_eV,kinetic_eV,electrons]": [[12.6, 60.5, 6], [12.8, 62.7, 6, "moved to the ionisation energy"], [13.3, 62.7, 4], [13.4, 55.1, 2], [15.0, 35.7, 6], [15.5, 33.8, 6], [17.5, 37.3, 6], [18.4, 51.0, 12], [20.8, 60.3, 6], [27.6, 39.2, 6], [34.6, 54.2, 2], [34.9, 44.5, 4], [36.1, 74.8, 4], [36.8, 59.4, 2], [39.6, 63.1, 6], [60.7, 24.4, 2], [308.0, 436.0, 12], [559.3, 794.4, 12]], "BEB_cross_section_Å²": {"12 eV": 0.277, "15 eV": 1.53, "20 eV": 5.57, "30 eV": 13.1, "50 eV": 20.5, "70 eV": 23.1, "100 eV": 23.7, "200 eV": 20.1, "500 eV": 12.5, "1000 eV": 7.71}, "its_peak": {"eV": 92, "Å²": 23.7}, "BEB_rate_coefficient_for_Maxwellian_electrons_m³_per_s": {"kT = 2 eV": {"value": 2.4e-16, "with_the_methods'_highest_and_lowest_ionisation_energies": [2.1e-16, 4.5e-16]}, "kT = 3 eV": {"value": 2.5e-15, "with_the_methods'_highest_and_lowest_ionisation_energies": [2.3e-15, 3.6e-15]}, "kT = 5 eV": {"value": 2e-14, "with_the_methods'_highest_and_lowest_ionisation_energies": [2e-14, 2.4e-14]}, "kT = 10 eV": {"value": 1.3e-13, "with_the_methods'_highest_and_lowest_ionisation_energies": [1.3e-13, 1.4e-13]}}, "on_G₀W₀'s_levels": {"G₀W₀_levels_[binding_eV,kinetic_eV,electrons,make-up]": [[11.0, 68.4, 2, "95% O 2p"], [11.3, 64.6, 6, "91% O 2p"], [11.5, 62.5, 8, "88% O 2p"], [12.0, 56.9, 2, "66% O 2p, 21% C 2p"], [14.0, 36.9, 6, "44% C 2p, 27% O 2p"], [14.6, 36.3, 6, "47% C 2p, 31% H 1s"], [16.1, 37.0, 2, "51% C 2p, 34% O 2p"], [16.2, 43.0, 8, "44% C 2p, 39% O 2p"], [16.4, 54.4, 2, "57% O 2p, 20% C 2p"], [16.5, 52.3, 6, "51% O 2p, 26% C 2p"], [18.4, 59.4, 6, "37% O 2p"], [24.2, 39.9, 6, "48% C 2s, 24% H 1s"], [30.2, 76.5, 6, "62% O 2s, 26% C 2p"], [31.7, 52.0, 4, "62% Y 4p"], [32.9, 39.8, 2, "86% Y 4p"], [33.3, 67.3, 2, "52% O 2s, 25% C 2s"], [34.3, 52.6, 4, "36% O 2s, 32% Y 4p"], [53.9, 24.5, 2, "97% Y 4s", "DFT's"], [281.7, 435.5, 12, "99% C 1s", "DFT's"], [522.9, 793.8, 12, "100% O 1s", "DFT's"]], "BEB_cross_section_Å²": {"12 eV": 0.317, "15 eV": 2.26, "20 eV": 7.48, "30 eV": 15.9, "50 eV": 24.0, "70 eV": 26.6, "100 eV": 26.9, "200 eV": 22.6, "500 eV": 13.9, "1000 eV": 8.56}, "its_peak": {"eV": 88, "Å²": 27.1}, "BEB_rate_coefficient_for_Maxwellian_electrons_m³_per_s": {"kT = 2 eV": 3.3e-16, "kT = 3 eV": 3.4e-15, "kT = 5 eV": 2.6e-14, "kT = 10 eV": 1.6e-13}, "agreement": "Its first level, at 10.96 eV, is 2% above ωB97M-V's vertical ionisation energy. Its peak is 14% above that on Hartree–Fock's levels, and its rate at kT = 3 eV is 35% above theirs."}, "in_ωB97M-V": {"dipole_moment_D": 0.05, "mean_polarisability_Å³": 17.6}, "atoms_in_ωB97X-D3(BJ)_Å": "Y 0.000 0.000 0.000; O 1.128 -1.852 0.734; C 0.087 -2.294 1.322; C 0.151 -3.577 2.103; O -0.997 -1.627 1.268; H 0.524 -3.340 3.112; H 0.858 -4.273 1.634; H -0.847 -4.023 2.196; O 0.211 1.678 1.545; C 1.248 2.131 0.958; C 1.931 3.365 1.480; O 1.684 1.550 -0.089; H 1.428 4.240 1.040; H 2.986 3.379 1.178; H 1.827 3.426 2.571; O -0.274 -0.493 -2.219; C -1.357 0.177 -2.268; C -2.142 0.246 -3.549; O -1.783 0.763 -1.220; H -1.463 0.226 -4.412; H -2.780 1.139 -3.564; H -2.785 -0.646 -3.600", "notes_on_the_results": {"doubts": ["In B2GP-PLYP-D3(BJ), Y(OAc)3⁺ at the neutral's structure slid away from the electronic state that it started in."]}, "run_times": ["ωB97X-D3(BJ) relaxations of a neutral species, with its vibrations, and its single points in four functionals and with spin–orbit coupling, and its ions at that structure, its Hartree–Fock orbitals and its dipole in small fields, in PySCF (22 atoms): 1,832 s on 16 vCPUs (AMD EPYC).", "ωB97X-D3(BJ) single points of a neutral and its cation, with the neutral's Hartree–Fock orbitals and G0W0 levels, in PySCF (22 atoms): 237 s on 16 vCPUs (AMD EPYC)."]}